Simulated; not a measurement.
{"formula": "FeV3O8", "space_group": "Cm", "property": "Bader charges", "method": {"name": "r²SCAN+U (U = 2.5 eV on Fe and 1 eV on V), with Bader's analysis of the density", "program": "our DFT code", "known_error": "In our tests on over 100 crystals, our DFT code's and VASP's mean charges of an element differed by 0.01 e in the median, and by about 0.3 e at most, in perchlorates, where our DFT code's match a calculation with all the electrons."}, "notes": ["Sites are numbered by element in the order of the structure's list, and are given only where an element's atoms differ by 0.05 e or more.", "A Bader charge is not an oxidation state: in a salt it's usually smaller, and in an alloy it also counts how the atoms share the space.", "Our own script averages the atoms' charges, and gives any maximum of the density on a bond between two like atoms of a non-metal or metalloid to those atoms.", "The remaining notes are on the crystal's structure and ground state.", "In our tests on oxides, the gap in r²SCAN with a U missed measured ones by 0.5 eV on average, and was about as often too wide as too narrow.", "r²SCAN+U can choose the wrong magnetic order, or give one to a crystal that really has none."], "caution": "The crystal's structure or ground state is in some doubt; see the notes after the results.", "structure": {"cell": {"a": 11.943, "b": 3.742, "c": 6.453, "beta": 106.49}, "sites": [["Fe", "2a", 0, 0, 0], ["V", "2a", 0.1088, 0, 0.5807], ["V", "2a", 0.303, 0, 0.0138], ["V", "2a", 0.4109, 0, 0.5895], ["O", "2a", 0.0773, 0, 0.3173], ["O", "2a", 0.1552, 0, 0.9489], ["O", "2a", 0.2607, 0, 0.6668], ["O", "2a", 0.3491, 0, 0.3227], ["O", "2a", 0.4611, 0, 0.9414], ["O", "2a", 0.5773, 0, 0.6117], ["O", "2a", 0.8397, 0, 0.0186], ["O", "2a", 0.9522, 0, 0.6481]], "relaxed_in": "r²SCAN+U (U = 2.5 eV on Fe and 1 eV on V)", "starting_structure": "a calculated one from the Alexandria database"}, "values": {"mean_charges_e": {"Fe": 1.95, "V": 2.26, "O": -1.09}, "charges_of_unlike_sites_e": {"V1": 2.34, "V2": 2.24, "V3": 2.2, "O1": -0.92, "O2": -1.07, "O3": -1.06, "O4": -0.97, "O5": -1.25, "O6": -1.11, "O7": -1.16, "O8": -1.2}, "mean_basin_volumes_Å3": {"Fe": 7.6, "V": 7.0, "O": 13.5}}, "ground_state": {"method": "r²SCAN+U", "program": "our DFT code", "energy_above_hull_meV_per_atom": 25, "magnetic_order": "antiferromagnetic"}, "notes_on_the_results": {"notes": ["The remaining notes are on the crystal's structure and ground state.", "Another structure of this formula, one from Alexandria in space group P-1, lies 6 meV per atom below the crystal.", "In its magnetic order, a distortion shifts atoms by up to 0.01 Å, which is averaged out in the structure that is given."]}, "run_times": {"this_property": ["Our DFT code, r²SCAN+U single point with Bader charges (24 atoms, 150 k-points, spin-polarised): 74 s on 16 vCPUs (AMD EPYC)."]}}